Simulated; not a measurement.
{"formula": "LiZr2(PO4)3", "space_group": "R-3c", "property": "effective masses", "method": {"name": "r²SCAN without spin–orbit coupling or phonons, as the bare bands' conductivity masses, averaged over each edge's carriers at 300 K", "program": "The DFT code and BoltzTraP2 26.3.1"}, "notes": ["A carrier's mass is the harmonic mean over directions.", "The distance to the next band is the least at one k-point, among the states within 0.1 eV of the edge.", "A density-of-states mass gives the effective density of states at 300 K, and can lie under the conductivity mass where a band isn't parabolic.", "The remaining notes are on the crystal's structure and ground state.", "A real form can lie above another if it is made at high pressure or temperature. DFT can also misrank two forms, as r²SCAN puts rutile above anatase, and hcp Co above bcc.", "The gap in r²SCAN is typically 20 to 30% too narrow, by our tests."], "caution": "Some of these results are doubtful; see the notes after them.", "structure": {"cell": {"a": 8.852, "c": 21.896}, "sites": [["Li", "6b", 0, 0, 0], ["Zr", "12c", 0, 0, 0.1424], ["P", "18e", 0.2941, 0, 0.25], ["O", "36f", 0.0018, 0.1949, 0.307], ["O", "36f", 0.0205, 0.1906, 0.92]], "relaxed_in": "r²SCAN", "starting_structure": "a calculated one from the Materials Project"}, "values": {"electron_mass_mₑ": 5.1, "electron_masses_by_direction_mₑ": {"in the ab plane": 5.4, "along c": 4.7}, "electron_density_of_states_mass_mₑ": 4.6, "effective_density_of_conduction_states_at_300_K_per_cm3": 2.5e+20, "conduction_bottom_at": "Γ", "distance_to_the_next_conduction_band_eV": 0.06, "hole_mass_mₑ": 2.3, "hole_masses_by_direction_mₑ": {"in the ab plane": 1.6, "along c": 9.2}, "hole_density_of_states_mass_mₑ": 2.8, "effective_density_of_valence_states_at_300_K_per_cm3": 1.2e+20, "valence_top_at": "Γ", "distance_to_the_next_valence_band_eV": 0.0}, "ground_state": {"method": "r²SCAN", "program": "dft", "energy_above_hull_meV_per_atom": 18, "magnetic_order": "none"}, "notes_on_the_results": {"notes": ["The remaining notes are on the crystal's structure and ground state.", "The crystal lies 18 meV per atom above another structure of this formula, a measured one (COD 1520927) in space group P2_1/c."], "on_the_method": {"known_error": "We have no test on bands as narrow as its electrons', whose masses depend strongly on the functional, and whose real carriers often hop as small polarons, while in our tests the holes' masses of nine semiconductors were 13% off HSE06's."}}, "run_times": {"this_property": ["r²SCAN single point with band energies, 5 runs (36 atoms, 3×3×3 k-mesh): from 9 s (bands at 19 k-points) to 45 s (bands at 320 k-points) on 16 vCPUs (AMD EPYC), summing to 2.4 min.", "BoltzTraP2, band interpolation and Boltzmann transport (36 atoms, 12 bands, 173 irreducible k-points): 5 s on 4 vCPUs (AMD EPYC).", "Together these used 38 vCPU-minutes."]}}